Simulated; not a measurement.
{"formula": "KZn2(BO3)Cl2", "space_group": "R32", "property": "point defect", "of": {"defect": "Al on Zn's site"}, "method": {"name": "r²SCAN supercell at one k-point, searched from several starting structures in PBEsol, corrected for its size, and set against HSE06's band edges", "program": "VASP 6.6.1, with our DFT code for the band edges and the permittivity, and pydefect 0.10.1 for the correction"}, "notes": ["Charges from +1 to −1 were calculated, in a supercell of 54 atoms whose images lie 9.9 Å apart. There, at one mean-value k-point, away from Γ, VASP relaxed eleven defect structures with PBEsol, and then, with r²SCAN, the best at each charge that the defect held. A relaxation stops, often at its first step in the second functional, once it is predicted to gain under 4 meV more in the first or 8 meV in the second, and that gain is counted. One that runs out of steps may have up to 50 meV left. The size correction (after Kumagai and Oba) uses a static permittivity of 4.6 to 5.6 by axis.", "The remaining notes are on the crystal's structure and ground state.", "The gap in r²SCAN is typically 20 to 30% too narrow, by our tests."], "caution": "Some of these results are doubtful; see the notes after them.", "structure": {"cell": {"a": 4.948, "c": 26.383}, "sites": [["K", "3a", 0, 0, 0], ["Zn", "6c", 0, 0, 0.1944], ["B", "3b", 0, 0, 0.5], ["O", "9e", 0.2774, 0, 0.5], ["Cl", "6c", 0, 0, 0.2798]], "relaxed_in": "r²SCAN", "starting_structure": "a calculated one from the Materials Project"}, "values": {"host_band_gap_eV": 5.59, "stable_charges": [1, 0], "further_charges_may_be_stable": true, "transition_levels": [{"charges": "+1/0", "above_valence_band_eV": 4.92, "below_conduction_band_eV": 0.67, "kind": "electron localised at the defect"}], "formation_energy_with_fermi_level_at_valence_band_top_eV": {"+1": -2.41, "0": 2.51, "-1": 8.18}, "formation_energy_with_fermi_level_in_mid_gap_eV": 0.39, "growth_for_these_energies": {"favours_the_defect": "most", "chemical_potentials_from_elements_at_0_K_eV": {"Al": -3.38, "Zn": 0.0}, "in_equilibrium_with": ["elemental Zn", "solid Zn₄B₆O₁₃ from the Materials Project", "solid K₂ZnCl₄", "solid ZnAl₂O₄ from the Materials Project"]}, "unpaired_electrons": {"+1": 0, "0": 1}, "capture_of_a_carrier": {"charge_before": 0, "captures": "hole", "zero_phonon_line_eV": 4.92, "relaxation_energy_eV": 1.91, "mean_phonon_energy_meV": 44, "huang_rhys_factor": 43.4, "classical_barrier_to_nonradiative_capture_eV": 1.18, "emission_peak_if_radiative_eV": 3.01, "emission_width_at_300_K_eV": 0.82}}, "ground_state": {"method": "r²SCAN", "program": "our DFT code", "energy_above_hull_meV_per_atom": 0, "magnetic_order": "none"}, "notes_on_the_results": {"notes": ["Aligned by the mean electrostatic potential, HSE06's valence-band top lies 0.91 eV below r²SCAN's, and its conduction-band bottom 0.34 eV above r²SCAN's, whose gap is 4.34 eV with the supercell's settings. Unless it is said below, a deep level stays put while those edges move, so its depth changes by that edge's shift.", "At the level (+1/0) the electron is localised on a single Zn (one with 1 Cl and 3 O neighbours). Its energy is taken from the orbital that it fills, in the distorted cell with that orbital empty, since r²SCAN would spread it out, and moves with the conduction-band bottom from r²SCAN to HSE06. It isn't known whether the defect can turn negative, since no starting structure put a second electron into the first one's distortion.", "At a charge of +1, it has 3 O at 1.76 Å and 1 Cl at 2.19 Å, where Zn had 3 O at 1.95 Å and 1 Cl at 2.25 Å. At a charge of 0 the defect has the localised electron. 50% of its orbital is on one Zn, with 18% on one Cl and 15% in all on two O nearby. The Zn's 3 bonds to O, of 1.92 to 2.03 Å, lengthen by between 0.15 and 0.28 Å, and its bond to Cl, of 2.22 Å, lengthens by 0.40 Å. The Zn moves 0.22 Å relative to those neighbours.", "At a charge of −1 it or the atoms near it can rearrange, but the best such structure that was found misses being stable by 0.08 eV where it comes nearest: it has 3 O at 1.79 to 1.89 Å and 1 Cl at 2.33 Å, where Zn had 3 O at 1.95 Å and 1 Cl at 2.25 Å, and lies 0.3 Å off the site, and one Zn atom has moved 1.6 Å off its site.", "At a charge of 0 the defect can capture a hole from the valence-band top, which frees 4.92 eV. The atoms then move, by 5.2 amu^½ Å in mass-weighted distance, and give 1.91 eV to phonons, so the emission peaks at 3.01 eV. Of that relaxation, 0.39 eV is the correction for the cell's size, mostly for the ions' polarisation beyond it. The motion and its forces are only those within the cell. By the forces that set off that motion, the phonons' mean energy is 44 meV, and so the Huang–Rhys factor is 43. That makes the band 0.68 eV wide at half its height in the cold, and 0.82 eV at 300 K. The two states' parabolas cross 1.2 eV up, which is the classical barrier to capture without light. Any error in HSE06's gap passes into these energies. Stiff modes rule the phonons' mean energy, so the Huang–Rhys factor is a lower bound. The hole is taken from its band's edge, though by this method it first traps itself in this crystal, by 0.42 eV, which would lower the zero-phonon line by as much. In our tests in GaN, this method's emission peaks were 0.15 to 0.9 eV too low.", "At a charge of −1 the extra electrons spread widely from each of the search's usual starting structures that settled in PBEsol, whose conduction band lies too low. So four distorted starting structures were relaxed again at a k-point where that band lies 0.79 eV higher. The lowest structure that kept those electrons localised was relaxed in r²SCAN at the usual k-point, and kept them there too.", "Cl₂ and O₂ are taken as no richer than at 1000 K and 1 bar, and all else is at 0 K. With the Fermi level less than 2.41 eV above the valence-band top its energy is below zero, so it would form until it had pushed the Fermi level back.", "Only the nearest neighbours are listed, so longer bonds may be left out. HSE06 often makes so wide a gap too narrow, by a few tenths of an eV or, in the widest, by over 2 eV, so levels may lie further from one edge or both than is given, and one just inside the true gap may be missed. The edges' error also passes into the formation energies of charged states, and of those with a shallow or localised carrier."], "on_the_method": {"known_error": "Twenty donors' levels were 0.15 eV from measured ones on average, but the seven deeper than 0.1 eV were 0.4 off and the worst 1.4; formation energies were 0.5 eV off for Schottky and Frenkel pairs, nearly all in halides, and a like calculation of neutral oxygen vacancies was 0.8 eV off."}}, "run_times": {"this_property": ["Our DFT code, r²SCAN single point (9 atoms, 50 k-points): 5 s on 4 vCPUs (AMD EPYC).", "Our DFT code, HSE06 single point with band energies (9 atoms, 32 k-points, bands at 1 k-point): 23 s on 16 vCPUs (AMD EPYC).", "Our DFT code, r²SCAN single point with band energies (9 atoms, 108 k-points, bands at 4 k-points): 5 s on 4 vCPUs (AMD EPYC).", "Our DFT code, r²SCAN DFPT Γ-point phonons, permittivity and Born charges with their ground state (9 atoms, 50 k-points, further k-points of its own for the field's response): 16 s on 16 vCPUs (AMD EPYC).", "pydefect, finite-size charge corrections, 14 runs: 2 to 3 s each on 4 vCPUs (AMD EPYC), summing to 38 s.", "Its runs, timed or not, include those on the perfect crystal, and any on an element, but not those behind its hull of competing phases."]}}